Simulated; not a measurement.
{"formula": "GeSi", "space_group": "F-43m", "property": "point defect", "of": {"defect": "interstitial F"}, "method": {"name": "HSE06 supercell at one k-point, with the atoms relaxed from where r²SCAN left them after a search in PBEsol, and corrected for its size, with r²SCAN's changes of energy in a larger supercell of 256 atoms", "program": "VASP 6.6.1, with our DFT code for the band gap and the permittivities, our DFT code for the step to the valence-band top, and pydefect 0.10.1 for the correction", "known_error": "This sort of defect wasn't checked systematically, but donors' levels deeper than 0.1 eV were 0.3 eV from measured ones on average, and anion vacancies' 0.5 eV; those tests had no larger supercell and no relaxation in the hybrid. This method failed a later check on impurities of many sorts, though it would have passed without the cases in Ge. It missed 11 of 52 measured levels, and we allowed at most a fifth. With each missed one put at a band edge, it was off by 17% of the gap on average, and a guess of mid-gap by 24%. That leaves out 54 more, which it hadn't settled or hadn't been run for. Of the 33 in hosts other than Ge it missed 2, and was off by 9%, against that guess's 24%. Any check of this hybrid's levels against measurement, here or in the notes, used r²SCAN's step from the supercell's highest filled level to the valence-band top. None was repeated with the hybrid's own step, which is used here. That step is calculated in our DFT code, and is taken to be the same in VASP. None of our checks against measurement used the larger supercell that is used here, or its k-point."}, "notes": ["Charges from +1 to −1 were calculated, in a supercell of 54 atoms whose images lie 11.8 Å apart. There, at one mean-value k-point, away from Γ, VASP relaxed eleven defect structures with PBEsol, and then, with r²SCAN, the best at each charge that the defect held. A relaxation stops, often at its first step in the second functional, once it is predicted to gain under 4 meV more in the first or 8 meV in the second, and that gain is counted. One that runs out of steps may have up to 50 meV left. The size correction (after Kumagai and Oba) uses a static permittivity of 13.0.", "Only its likeliest places were calculated, so a lower one may have been missed. Only the nearest neighbours are listed, so longer bonds may be left out."], "caution": "Some of these results are doubtful; see the notes after them.", "values": {"host_band_gap_eV": 1.1, "stable_charges": [1, -1], "transition_levels": [{"charges": "+1/-1", "above_valence_band_eV": 0.38, "below_conduction_band_eV": 0.72}]}, "structure": {"cell": {"a": 5.545}, "sites": [["Ge", "4a", 0, 0, 0], ["Si", "4c", 0.25, 0.25, 0.25]], "relaxed_in": "r²SCAN", "starting_structure": "a calculated one from the Materials Project"}, "ground_state": {"method": "r²SCAN", "program": "our DFT code", "energy_above_hull_meV_per_atom": 13, "magnetic_order": "none"}, "notes_on_the_results": {"notes": ["VASP then relaxed the perfect cell and three of the defect's structures in HSE06, on the same lattice. The perfect cell's atoms hardly moved. The valence-band top is the perfect cell's highest level, moved by HSE06's own step from its k-point to the true top, and the gap of 1.1 eV is HSE06's by our DFT code. The step from the perfect cell's highest filled level to the valence-band top is 0.26 eV, by two HSE06 runs in our DFT code on r²SCAN's structures: the perfect supercell at its one k-point, and the crystal's own cell on a k-mesh. Having only one k-point shifts that level, usually downwards through the exact exchange, and counting the step from it cancels that error.", "With r²SCAN, VASP also relaxed the states that come within 1 eV of being stable in a larger supercell, of 256 atoms whose images lie 19.2 Å apart, and corrected them likewise. That changed their energies by +0.31 eV at +1, +0.04 eV at 0 and −0.01 eV at −1. That cell is body-centred cubic, and its one k-point, the zone's corner P, at (¼, ¼, ¼), keeps the whole symmetry of a tetrahedral site. The first cell's k-point doesn't, and so it splits degenerate levels, and can lower a defect's energy and distort it falsely. So a distortion that is described here may be partly or wholly false. HSE06 wasn't run in that cell, and its energies at those charges are given the same changes. A still larger cell might move a level by up to as much again, either way.", "At a charge of 0 the larger supercell lowered the energy by 0.10 eV against the nearest other charges', so the first one was relaxed again with r²SCAN, from HSE06's structure. It ended no lower than before, so all of that change is taken to come from the cell's size and k-point.", "As the Fermi level rises through the gap, the defect's charge goes from +1 to −1. (+1/−1) lies 0.38 eV above the valence-band top and 0.72 eV below the conduction-band bottom. It takes more than one electron at once (negative U), and there the charge 0 lies 0.35 eV higher by a hydrogen-like estimate.", "At a charge of −1, it has 4 Si at 2.16 to 2.47 Å. At a charge of +1, it has 1 Si at 1.71 Å and 1 Ge at 2.00 Å.", "The defect's own relaxation in HSE06 gained 0.01 eV at +1, 0.03 eV at 0 and 0.00 eV at −1.", "Another form of this crystal is 5 meV per atom lower, so this one may be unstable to a distortion that this supercell can't hold.", "The remaining notes are on the crystal's structure and ground state.", "At its size, the gap in r²SCAN is typically 20 to 40% too narrow, by our tests, and can be under half the real one."]}, "run_times": {"this_property": ["Our DFT code, r²SCAN single point (2 atoms, 6×6×6 k-mesh): 2 s on 4 vCPUs (AMD EPYC 9R05).", "Our DFT code, HSE06 single point with band energies (2 atoms, 7×7×7 k-mesh, bands at 3 k-points): 6 s on 16 vCPUs (AMD EPYC).", "Our DFT code, r²SCAN single point with band energies (2 atoms, 432 k-points, bands at 4 k-points): 3 s on 4 vCPUs (Intel Xeon 6975P-C).", "Our DFT code, r²SCAN DFPT Γ-point phonons, permittivity and Born charges with their ground state (2 atoms, 7×7×7 k-mesh, 10×10×10 k-mesh for the density and further k-points of its own for the field's response): 12 s on 4 vCPUs (Intel Xeon 6975P-C).", "pydefect, finite-size charge corrections, 15 runs: 2 to 3 s each on 4 vCPUs, summing to 35 s.", "Our DFT code, HSE06 single point of the perfect supercell for the step to the valence-band top (54 atoms, 1 k-point): 16 s on 16 vCPUs (Intel Xeon).", "Our DFT code, HSE06 single point with band edges for the step to the valence-band top (2 atoms, 576 k-points): 9 s on 16 vCPUs (Intel Xeon).", "Its runs, timed or not, include those on the perfect crystal, and the semilocal search for the defect's structures."]}}